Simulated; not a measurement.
{"formula": "CaLa2Pd", "space_group": "Cmcm", "property": "Bader charges", "method": {"name": "r²SCAN, with Bader's analysis of the density", "program": "our DFT code", "known_error": "In our tests on over 100 crystals, our DFT code's and VASP's mean charges of an element differed by 0.01 e in the median, and by about 0.3 e at most, in perchlorates, where our DFT code's match a calculation with all the electrons."}, "notes": ["A Bader charge is not an oxidation state: in a salt it's usually smaller, and in an alloy it also counts how the atoms share the space.", "Our own script averages the atoms' charges, and gives any maximum of the density on a bond between two like atoms of a non-metal or metalloid to those atoms.", "Electrons between the atoms, as in an electride, count as an atom's unless the density has a maximum there.", "The remaining notes are on the crystal's structure and ground state.", "r²SCAN can give a metal moments that are too large, or that the real one lacks, and can choose the wrong order."], "structure": {"cell": {"a": 4.058, "b": 12.731, "c": 10.075}, "sites": [["Ca", "4c", 0, 0.0814, 0.25], ["La", "8f", 0, 0.3584, 0.0643], ["Pd", "4c", 0, 0.7699, 0.25]], "relaxed_in": "r²SCAN", "starting_structure": "a calculated one from the Alexandria database"}, "values": {"mean_charges_e": {"Ca": 1.17, "La": 0.41, "Pd": -1.99}, "mean_basin_volumes_Å3": {"Ca": 18.5, "La": 37.7, "Pd": 36.2}}, "ground_state": {"method": "r²SCAN", "program": "our DFT code", "energy_above_hull_meV_per_atom": 55, "magnetic_order": "ferromagnetic", "kind_of_order_is_decided_in_this_method": false}, "run_times": {"this_property": ["Our DFT code, r²SCAN single point with Bader charges (8 atoms, 384 k-points, spin-polarised): 57 s on 16 vCPUs (Intel Xeon)."]}}